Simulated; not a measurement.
{"formula": "MgCdS2", "space_group": "Cm", "property": "infrared spectrum", "method": {"name": "r²SCAN, from the harmonic vibrations at Γ and the Born charges", "program": "dft", "known_error": "In our tests of r²SCAN on 200 measured infrared and Raman lines of 41 crystals, half of the frequencies were within 1.6% and nine in ten within 7%, soft ones worst, but no intensity was compared with a measurement."}, "notes": ["By symmetry, the optical modes are 14A′ + 7A″, seen in both Raman and infrared spectra.", "Only a few kinds of bond are examined in naming a mode's motion, so it may also stretch others.", "The lines are at their harmonic, transverse frequencies. Stability away from Γ wasn't calculated. Intensities are areas, averaged over directions and for a mole of the formula as it's written. A relative one has the largest as 100. Brackets give the direction of the field that is absorbed. Only the main shares of the kinetic energy are given.", "The remaining notes are on the crystal's structure and ground state.", "The gap in r²SCAN is typically 20 to 30% too narrow, by our tests."], "caution": "Some of these results are doubtful; see the notes after them.", "values": {"infrared_active_lines": 21, "strongest_line_cm-1": 331, "its_intensity_km_per_mol": 207, "total_intensity_km_per_mol": 1309, "highest_polar_longitudinal_frequency_cm-1": 394, "lines": [{"frequency_cm-1": 47, "symmetry": "A″ (∥ b)", "relative_intensity": 0, "raman_active": true, "kinetic_energy": "Cd 83%, S 16%"}, {"frequency_cm-1": 53, "symmetry": "A′ (⊥ b)", "relative_intensity": 0, "raman_active": true, "kinetic_energy": "Cd 70%, S 22%"}, {"frequency_cm-1": 80, "symmetry": "A″ (∥ b)", "relative_intensity": 2, "raman_active": true, "kinetic_energy": "S 40%, Mg 32%, Cd 28%"}, {"frequency_cm-1": 89, "symmetry": "A′ (⊥ b)", "relative_intensity": 0, "raman_active": true, "kinetic_energy": "Cd 79%"}, {"frequency_cm-1": 98, "symmetry": "A″ (∥ b)", "relative_intensity": 0, "raman_active": true, "kinetic_energy": "S 52%, Mg 45%"}, {"frequency_cm-1": 108, "symmetry": "A′ (⊥ b)", "relative_intensity": 4, "raman_active": true, "kinetic_energy": "S 38%, Mg 33%, Cd 29%"}, {"frequency_cm-1": 174, "symmetry": "A′ (⊥ b)", "relative_intensity": 15, "raman_active": true, "kinetic_energy": "Cd 43%, S 36%, Mg 21%"}, {"frequency_cm-1": 196, "symmetry": "A′ (⊥ b)", "relative_intensity": 4, "raman_active": true, "kinetic_energy": "S 45%, Cd 29%, Mg 26%"}, {"frequency_cm-1": 231, "symmetry": "A′ (⊥ b)", "relative_intensity": 13, "raman_active": true, "kinetic_energy": "S 57%, Mg 28%", "motion": "stretches Cd–S"}, {"frequency_cm-1": 246, "symmetry": "A″ (∥ b)", "relative_intensity": 89, "raman_active": true, "kinetic_energy": "S 83%, Cd 16%", "motion": "stretches Cd–S"}, {"frequency_cm-1": 253, "symmetry": "A′ (⊥ b)", "relative_intensity": 67, "raman_active": true, "kinetic_energy": "S 84%", "motion": "stretches Cd–S"}, {"frequency_cm-1": 253, "symmetry": "A″ (∥ b)", "relative_intensity": 2, "raman_active": true, "kinetic_energy": "S 85%", "motion": "stretches Cd–S"}, {"frequency_cm-1": 273, "symmetry": "A′ (⊥ b)", "relative_intensity": 18, "raman_active": true, "kinetic_energy": "S 88%", "motion": "stretches Cd–S"}, {"frequency_cm-1": 273, "symmetry": "A′ (⊥ b)", "relative_intensity": 56, "raman_active": true, "kinetic_energy": "S 87%", "motion": "stretches Cd–S"}, {"frequency_cm-1": 294, "symmetry": "A′ (⊥ b)", "relative_intensity": 2, "raman_active": true, "kinetic_energy": "S 95%", "motion": "stretches Cd–S"}, {"frequency_cm-1": 331, "symmetry": "A′ (⊥ b)", "relative_intensity": 100, "raman_active": true, "kinetic_energy": "Mg 62%, S 38%", "motion": "stretches Mg–S"}, {"frequency_cm-1": 332, "symmetry": "A″ (∥ b)", "relative_intensity": 44, "raman_active": true, "kinetic_energy": "Mg 54%, S 46%", "motion": "stretches Mg–S"}, {"frequency_cm-1": 335, "symmetry": "A′ (⊥ b)", "relative_intensity": 40, "raman_active": true, "kinetic_energy": "Mg 59%, S 41%", "motion": "stretches Mg–S"}, {"frequency_cm-1": 340, "symmetry": "A″ (∥ b)", "relative_intensity": 71, "raman_active": true, "kinetic_energy": "Mg 55%, S 45%", "motion": "stretches Mg–S"}, {"frequency_cm-1": 342, "symmetry": "A′ (⊥ b)", "relative_intensity": 24, "raman_active": true, "kinetic_energy": "Mg 58%, S 42%", "motion": "stretches Mg–S"}, {"frequency_cm-1": 347, "symmetry": "A′ (⊥ b)", "relative_intensity": 82, "raman_active": true, "kinetic_energy": "Mg 52%, S 48%", "motion": "stretches Mg–S"}]}, "structure": {"cell": {"a": 13.527, "b": 4.083, "c": 7.053, "beta": 100.11}, "sites": [["Mg", "2a", 0, 0, 0], ["Mg", "2a", 0.2528, 0, 0.754], ["Cd", "2a", 0.5027, 0, 0.5044], ["Cd", "2a", 0.7496, 0, 0.2451], ["S", "2a", 0.0692, 0, 0.7013], ["S", "2a", 0.3116, 0, 0.4454], ["S", "2a", 0.5583, 0, 0.178], ["S", "2a", 0.816, 0, 0.9287]], "relaxed_in": "r²SCAN", "starting_structure": "a calculated one from the Alexandria database"}, "ground_state": {"method": "r²SCAN", "program": "dft", "energy_above_hull_meV_per_atom": 17, "magnetic_order": "none"}, "notes_on_the_results": {"notes": ["The second strongest line, at 246 cm⁻¹, is 89% as strong as the strongest, so a small error could make them change places.", "The Born charges, as means over directions and each element's atoms, are 1.94 for Mg, 2.09 for Cd and −2.01 for S."]}, "run_times": {"this_property": ["r²SCAN DFPT Γ-point phonons, permittivity and Born charges with their ground state (8 atoms, 80 k-points, further k-points of its own for the field's response): 37 s on 16 vCPUs (AMD EPYC)."]}}